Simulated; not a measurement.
{"material": "amorphous SiO₂/largely crystalline HfO₂ with an oxide layer of 50% Po and 50% Ta", "family": "dipole layers between amorphous silica and largely crystalline hafnia", "design": {"dopant": "Po", "codopant": "Ta", "share": 50}, "added_cations_1e14_per_cm2": {"Po": 3.63, "Ta": 3.63}, "method": "Learned potentials made this structure. NEP89 quenched the two films, and PET-MAD relaxed them, and then, with every mass set to 25 u, melted the middle of the stack at 5000 K, held it at 3200 K for 4.5 ps, cooled it to 1400 K in 9 ps and then to 100 K, and relaxed it. r²SCAN at 500 eV (PAW, Γ point, dipole correction) then relaxed it for up to 12 steps, towards 0.12 eV/Å. Atoms tagged 0 stayed where the potentials put them, and those tagged 2 moved as one body. The undoped stacks' and crystalline oxides' values were calculated beforehand in the DFT code, with the same PAW files. A threshold shift is the vacuum step of a blank, which is the same stack with a layer of HfO₂, less this stack's.", "check_against_measurements": "This method missed its check: for six elements, differences between mean shifts were 0.32 V off, where 0.25 was allowed and predicting no change gives 0.44. That supports a large change's direction, and not its size. The other quantities are unchecked. No measured shift was compared for Po.", "limits": "There is no silicon channel, gate metal or fixed charge, and the layer was put at the interface by hand. The potentials have no explicit long-range electrostatics. PET-MAD's energies favour large dipoles more than r²SCAN's do, so it probably exaggerates differences between layers. The slab's free faces can set its gap. The melt's height is fixed by an assumed volume for each oxide, which the added thickness mostly repeats.", "note": "This is one small glass. Its step scatters from glass to glass by 0.6 to 1.2 V, depending on the layer, so only the mean of many is a prediction. A state's shares are as the DFT code divides it among the atoms, and another division would give other shares.", "zero_of_the_shifts": "The blank only adds HfO₂ to HfO₂, which should shift nothing, yet its vacuum step lies 0.26 ± 0.05 V from that of the stack with no layer, for an unknown cause. So the zero of these shifts is unsure by about that much, and those from the blank were mostly more negative than the measured ones.", "threshold_shift_of_all_cells_V": {"mean": -0.796, "standard_error": 0.076, "cells": 125, "mean_from_the_stack_with_no_layer": -0.512}, "r2SCAN": {"vacuum_step_hafnia_less_silica_eV": -0.853, "slab_gap_eV": 2.876, "highest_filled_state_shares": {"O": 0.95, "Si": 0.0, "Hf": 0.05, "Ta": 0.0, "Po": 0.0}, "lowest_empty_state_shares": {"O": 0.44, "Si": 0.0, "Hf": 0.03, "Ta": 0.06, "Po": 0.47}, "threshold_shift_V": -1.001, "largest_force_left_eV_per_angstrom": 0.156, "dopants": {"Po": {"effective_coordination_number": 3.38, "oxygen_bond_angstrom": 2.034, "share_of_its_oxygens_on_Si": 0.25, "share_of_its_oxygens_on_Hf": 0.33}, "Ta": {"effective_coordination_number": 5.6, "oxygen_bond_angstrom": 1.962, "share_of_its_oxygens_on_Si": 0.05, "share_of_its_oxygens_on_Hf": 0.71}}, "Si_O_Si_bridges": 45, "oxygens_on_one_Si": 7, "O_O_bonds": 0}, "structure_from_the_learned_potentials": {"cell_angstrom": [10.5, 10.5, 30.0], "elements": "O O O O O O O O O O Si O O Si O Si O Si Si Si O O Si O Si Si O O O O O O O O O Si Si Si Si O O O O Si Si Si Si O O O O O O Si O Si Si Si O Si Si O O O Si O O O O O O O Hf O O Hf O O O Hf Hf O Hf O Hf Hf Hf Hf O Hf O O Hf O O O Hf Hf Hf O O O O O O O O O O O O Hf Hf O Hf Hf O O O Hf O O Hf O O O O O Hf O O O O O O Hf O O Hf O O O O Hf O Ta Po O Ta Ta O O O O O Po Po O O O O O Ta O O O Po O O O", "tags": "00000010100110011001011100111000000101111111001101010010101110101011111111121122221111221121212211222221111222121122121111112121212212212211222211111111111111111111111111", "positions_angstrom": [[5.554, 1.892, 6.462], [6.562, 4.452, 5.954], [10.26, 9.547, 7.9], [0.335, 1.472, 9.018], [4.855, 10.169, 7.827], [3.696, 0.195, 5.486], [9.911, 7.027, 13.285], [0.95, 10.071, 5.573], [1.352, 9.054, 13.025], [6.982, 8.707, 7.928], [5.445, 3.518, 6.756], [6.104, 7.573, 15.085], [4.67, 1.057, 11.658], [2.313, 3.588, 6.39], [0.058, 5.784, 8.165], [3.541, 7.032, 9.783], [1.154, 4.899, 10.363], [0.138, 5.9, 6.551], [1.889, 1.726, 8.622], [3.696, 6.828, 12.617], [4.656, 7.613, 8.732], [2.013, 7.185, 9.257], [4.498, 7.574, 15.428], [7.909, 3.666, 9.896], [2.177, 0.62, 5.946], [10.296, 10.442, 9.228], [0.578, 1.254, 15.563], [2.002, 0.915, 12.133], [9.207, 2.763, 12.1], [8.821, 9.131, 5.869], [3.919, 3.954, 6.298], [5.776, 3.847, 8.346], [0.394, 7.495, 6.201], [2.238, 0.575, 7.554], [6.264, 9.827, 5.686], [5.725, 10.343, 11.594], [7.304, 8.705, 6.314], [3.19, 1.711, 11.383], [0.665, 6.276, 9.592], [8.632, 8.654, 11.704], [8.818, 0.083, 9.874], [6.373, 5.739, 10.32], [3.717, 7.755, 11.266], [2.568, 4.767, 11.13], [7.601, 5.665, 6.396], [6.919, 4.729, 9.15], [8.673, 10.231, 11.438], [5.503, 9.258, 12.809], [7.612, 5.646, 8.019], [2.481, 5.758, 12.448], [9.173, 5.46, 5.95], [9.918, 0.267, 12.387], [2.057, 3.175, 7.937], [10.387, 9.056, 6.357], [0.768, 9.815, 10.406], [5.102, 0.3, 6.342], [6.439, 5.688, 11.956], [5.566, 8.991, 8.692], [3.686, 5.434, 10.118], [0.95, 10.203, 11.987], [8.353, 3.939, 11.445], [7.103, 7.134, 5.859], [5.037, 5.923, 12.686], [1.957, 2.213, 5.524], [9.135, 6.985, 11.831], [1.336, 4.87, 6.04], [5.782, 9.572, 10.185], [7.453, 6.833, 12.5], [3.076, 3.314, 11.587], [10.19, 7.187, 10.507], [2.948, 1.518, 9.799], [7.257, 0.386, 11.954], [4.978, 2.403, 18.923], [10.009, 7.028, 18.936], [7.001, 1.647, 18.63], [1.352, 7.17, 22.982], [6.398, 10.445, 15.233], [8.396, 4.519, 20.55], [8.352, 5.804, 24.458], [10.102, 4.505, 24.086], [4.855, 1.921, 22.985], [4.855, 5.802, 24.454], [10.155, 5.534, 20.376], [7.541, 9.333, 17.75], [1.387, 2.968, 19.056], [10.188, 10.496, 16.845], [6.6, 9.754, 24.084], [6.605, 4.508, 24.085], [10.216, 1.534, 18.654], [9.909, 0.337, 20.377], [6.601, 8.281, 22.692], [3.391, 3.996, 18.989], [1.352, 1.919, 22.986], [1.401, 6.962, 20.828], [1.351, 8.61, 24.507], [8.35, 0.552, 24.461], [2.561, 5.406, 16.831], [8.425, 3.03, 19.175], [10.1, 9.756, 24.085], [3.103, 3.031, 22.7], [10.103, 3.031, 22.698], [8.349, 8.611, 24.504], [4.856, 3.361, 24.511], [9.979, 9.428, 18.651], [1.371, 6.465, 15.722], [4.813, 6.478, 20.747], [6.129, 3.919, 19.555], [4.849, 0.552, 24.457], [10.102, 8.281, 22.695], [3.102, 8.282, 22.695], [8.646, 1.849, 20.836], [8.352, 7.169, 22.979], [3.002, 5.621, 20.305], [8.325, 9.541, 20.491], [4.851, 7.17, 22.98], [3.104, 4.505, 24.087], [1.343, 1.702, 20.8], [1.353, 5.8, 24.455], [5.6, 2.251, 16.601], [6.67, 5.694, 20.331], [6.23, 4.901, 15.253], [4.222, 6.375, 16.415], [1.27, 8.286, 19.099], [10.2, 4.118, 18.868], [8.353, 3.362, 24.511], [8.364, 6.988, 20.867], [10.1, 5.752, 22.499], [2.995, 1.003, 16.186], [8.352, 1.919, 22.986], [4.573, 1.628, 20.705], [1.352, 3.359, 24.514], [3.095, 0.503, 22.5], [1.402, 4.384, 20.601], [3.102, 5.754, 22.5], [10.098, 0.503, 22.501], [2.892, 0.338, 20.463], [4.852, 8.61, 24.508], [6.6, 0.504, 22.5], [0.644, 7.87, 14.476], [7.079, 6.852, 18.72], [1.349, 0.551, 24.459], [6.604, 5.754, 22.497], [6.605, 3.032, 22.697], [3.101, 9.757, 24.085], [9.912, 9.005, 15.516], [3.369, 10.159, 17.385], [9.561, 2.41, 14.134], [2.842, 1.374, 18.697], [8.394, 8.205, 19.201], [2.163, 2.482, 15.28], [3.215, 9.234, 19.208], [3.556, 7.543, 14.067], [2.342, 6.5, 18.548], [3.506, 2.118, 13.984], [1.612, 3.499, 16.955], [7.135, 8.937, 14.009], [7.95, 5.378, 16.1], [4.114, 8.944, 16.174], [5.076, 0.273, 18.064], [9.046, 4.307, 14.752], [1.539, 9.427, 17.29], [9.093, 5.345, 11.495], [6.83, 0.444, 17.08], [1.147, 9.661, 20.584], [3.594, 3.944, 15.613], [0.912, 3.172, 13.948], [5.291, 3.053, 14.779], [8.523, 1.067, 16.442], [7.904, 3.952, 17.413], [6.942, 4.17, 12.304]]}, "structure_after_r2SCAN": {"cell_angstrom": [10.5, 10.5, 30.0], "elements": "O O O O O O O O O O Si O O Si O Si O Si Si Si O O Si O Si Si O O O O O O O O O Si Si Si Si O O O O Si Si Si Si O O O O O O Si O Si Si Si O Si Si O O O Si O O O O O O O Hf O O Hf O O O Hf Hf O Hf O Hf Hf Hf Hf O Hf O O Hf O O O Hf Hf Hf O O O O O O O O O O O O Hf Hf O Hf Hf O O O Hf O O Hf O O O O O Hf O O O O O O Hf O O Hf O O O O Hf O Ta Po O Ta Ta O O O O O Po Po O O O O O Ta O O O Po O O O", "tags": "00000010100110011001011100111000000101111111001101010010101110101011111111121122221111221121212211222221111222121122121111112121212212212211222211111111111111111111111111", "positions_angstrom": [[5.554, 1.892, 6.462], [6.562, 4.452, 5.954], [10.26, 9.547, 7.9], [0.335, 1.472, 9.018], [4.855, 10.169, 7.827], [3.696, 0.195, 5.486], [9.922, 6.976, 13.231], [0.95, 10.071, 5.573], [1.373, 9.003, 12.987], [6.982, 8.707, 7.928], [5.445, 3.518, 6.756], [6.127, 7.454, 15.011], [4.652, 0.997, 11.658], [2.313, 3.588, 6.39], [0.058, 5.784, 8.165], [3.541, 7.013, 9.764], [1.151, 4.881, 10.337], [0.138, 5.9, 6.551], [1.889, 1.726, 8.622], [3.709, 6.77, 12.578], [4.656, 7.613, 8.732], [2.012, 7.178, 9.25], [4.528, 7.442, 15.369], [7.908, 3.636, 9.845], [2.177, 0.62, 5.946], [10.296, 10.442, 9.228], [0.518, 1.132, 15.355], [1.95, 0.898, 12.116], [9.229, 2.702, 12.014], [8.821, 9.131, 5.869], [3.919, 3.954, 6.298], [5.776, 3.847, 8.346], [0.394, 7.495, 6.201], [2.238, 0.575, 7.554], [6.264, 9.827, 5.686], [5.722, 10.298, 11.595], [7.304, 8.705, 6.314], [3.176, 1.679, 11.401], [0.669, 6.267, 9.582], [8.568, 8.596, 11.658], [8.817, 0.072, 9.873], [6.378, 5.717, 10.326], [3.729, 7.718, 11.249], [2.569, 4.735, 11.089], [7.601, 5.665, 6.396], [6.919, 4.729, 9.15], [8.651, 10.176, 11.42], [5.53, 9.164, 12.762], [7.612, 5.646, 8.019], [2.484, 5.717, 12.411], [9.173, 5.46, 5.95], [9.894, 0.181, 12.389], [2.057, 3.175, 7.937], [10.387, 9.056, 6.357], [0.76, 9.784, 10.39], [5.102, 0.3, 6.342], [6.451, 5.622, 11.958], [5.566, 8.991, 8.692], [3.683, 5.412, 10.081], [0.934, 10.156, 11.972], [8.368, 3.888, 11.386], [7.103, 7.134, 5.859], [5.036, 5.845, 12.66], [1.957, 2.213, 5.524], [9.125, 6.936, 11.797], [1.336, 4.87, 6.04], [5.801, 9.562, 10.175], [7.466, 6.757, 12.517], [3.082, 3.292, 11.555], [10.18, 7.167, 10.487], [2.931, 1.489, 9.809], [7.252, 0.346, 11.968], [4.882, 2.228, 18.756], [9.944, 6.802, 18.759], [6.919, 1.444, 18.529], [1.269, 6.999, 22.802], [6.365, 10.364, 15.095], [8.277, 4.396, 20.466], [8.269, 5.633, 24.277], [10.02, 4.334, 23.906], [4.772, 1.75, 22.805], [4.772, 5.63, 24.274], [10.079, 5.328, 20.224], [7.39, 9.115, 17.598], [1.301, 2.769, 18.894], [10.184, 10.394, 16.702], [6.518, 9.582, 23.904], [6.522, 4.337, 23.904], [10.38, 1.22, 18.424], [9.849, 0.15, 20.184], [6.518, 8.11, 22.512], [3.367, 3.824, 18.85], [1.268, 1.748, 22.806], [1.314, 6.78, 20.646], [1.268, 8.439, 24.327], [8.267, 0.38, 24.281], [2.547, 5.264, 16.695], [8.193, 2.944, 19.076], [10.017, 9.584, 23.905], [3.02, 2.859, 22.52], [10.02, 2.86, 22.518], [8.266, 8.439, 24.324], [4.773, 3.19, 24.331], [9.9, 9.19, 18.432], [1.359, 6.334, 15.608], [4.732, 6.322, 20.554], [6.127, 3.759, 19.323], [4.766, 0.38, 24.276], [10.02, 8.109, 22.514], [3.019, 8.111, 22.514], [8.631, 1.691, 20.618], [8.269, 6.998, 22.799], [2.926, 5.442, 20.152], [8.264, 9.373, 20.282], [4.768, 6.998, 22.8], [3.02, 4.334, 23.907], [1.289, 1.527, 20.634], [1.27, 5.629, 24.275], [5.506, 2.086, 16.516], [6.582, 5.563, 20.154], [6.187, 4.757, 15.168], [4.218, 6.232, 16.332], [1.196, 8.094, 18.924], [10.058, 3.846, 18.785], [8.27, 3.191, 24.331], [8.246, 6.853, 20.673], [10.017, 5.581, 22.319], [2.926, 0.82, 15.996], [8.27, 1.747, 22.806], [4.493, 1.468, 20.539], [1.269, 3.188, 24.334], [3.012, 0.332, 22.32], [1.329, 4.206, 20.415], [3.019, 5.583, 22.32], [10.015, 0.332, 22.321], [2.818, 0.164, 20.307], [4.769, 8.438, 24.328], [6.516, 0.332, 22.32], [0.652, 7.801, 14.42], [7.085, 6.583, 18.473], [1.266, 0.379, 24.279], [6.521, 5.582, 22.317], [6.522, 2.861, 22.517], [3.018, 9.585, 23.905], [9.825, 8.874, 15.386], [3.304, 10.006, 17.255], [9.547, 2.407, 14.034], [2.793, 1.201, 18.523], [8.339, 8.017, 19.007], [2.133, 2.345, 15.149], [3.133, 9.06, 19.051], [3.571, 7.478, 14.025], [2.287, 6.326, 18.398], [3.49, 2.058, 13.844], [1.565, 3.356, 16.813], [7.129, 8.839, 13.953], [7.895, 5.235, 16.02], [4.17, 8.814, 16.117], [5.001, 0.112, 17.967], [9.008, 4.287, 14.605], [1.507, 9.21, 17.088], [9.086, 5.302, 11.436], [6.756, 0.27, 16.981], [1.068, 9.48, 20.394], [3.587, 3.798, 15.521], [0.891, 3.124, 13.853], [5.27, 2.916, 14.708], [8.471, 0.872, 16.374], [7.926, 3.685, 17.158], [6.966, 4.098, 12.268]]}, "run_times": ["melt and quench of 2 cells with the learned potential PET-MAD, 64 runs (170 atoms): 2,126 to 9,686 s each on 4 vCPUs (AMD EPYC, Intel Xeon).", "r²SCAN relaxation, 126 runs (170 atoms): 477 to 2,727 s each on 16 vCPUs (AMD EPYC, Intel Xeon).", "HSE06 single point, 4 runs (170 atoms): 732 to 1,342 s each on 16 vCPUs (AMD EPYC, Intel Xeon)."]}